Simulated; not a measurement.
{"material": "amorphous Si₅₄Hf₂₅Nb₁₃Ga₈ oxide", "family": "optical oxide films and glasses", "design": {"base": "Si", "second": "Nb", "second_percent": 13, "third": "Ga", "third_percent": 8, "fourth": "Hf", "fourth_percent": 25}, "nominal_atomic_percent": {"Ga": 2.64, "Hf": 8.26, "Nb": 4.3, "O": 66.94, "Si": 17.85}, "method": "One cell of this glass, which learned potentials quenched from the melt and DFT then relaxed. One cell's values scatter about the glass's. Springs kept the hot anions from pairing. So fast a quench leaves more disorder than a real glass has, and the composition may really crystallise or unmix. VASP then calculated the cells in r²SCAN+rVV10 at one k-point, without spin. A cell counts as relaxed if no force is over 0.15 eV/Å. A learned potential proposes how the ions follow a strain or a field, and directions in which it slides are pinned. That can leave one cell's modulus a fifth too high. The moduli are Voigt's averages, an upper bound. Neighbours are counted within 1.32 times the cation's usual distance to its three nearest anions, and their means are over the cations. The mean bond length averages each kind of bond's median. The formation energy is from the elements' crystals and molecules, whose runs had their own cutoff and k-meshes, with no correction. The electrons' responses are plain r²SCAN's. The spectrum is of independent electrons on a finer mesh, with the empty bands raised by HSE06's shift. Tauc's line is fitted where α is 30,000 to 200,000 per cm, and no gap is given where it ends well below the cells' lowest transitions. The index is at 633 nm, from ε∞ in a finite field, with that spectrum's dispersion.", "check_against_measurements": {"summary": "Against measurements on dense films and bulk glasses of oxides and oxynitrides, this method's mean error, and its root-mean-square error in a change, were: density 1% low and 5% (45 cases); Young's modulus 18% low and 21% (29 cases); index 1% high and 3% (34 cases); dielectric constant κ 3% low and 37% (76 cases); Tauc gap 13% low and 23% (31 cases, and 1 with no value). Over amorphous materials of all sorts, they were 1% high and 2% for 50 bond lengths, and 1% high and 13% for 53 coordination numbers. No formation energy or thermal conductivity was compared.", "properties": {"density": {"bar": "met", "least_change_taken_as_resolved": "12%"}, "Young's modulus": {"bar": "missed, with an error in a change of 21% (23% among films), against a bar of 11% and 64% for predicting no change", "least_change_taken_as_resolved": "26%"}, "refractive index": {"bar": "missed, with an error in a change of 4.1% among films, against a bar of 3.5% and 19% for predicting no change", "least_change_taken_as_resolved": "7%"}, "dielectric constant κ": {"bar": "missed, with an error in a change of 37% (45% among films), against a bar of 15% and 90% for predicting no change", "least_change_taken_as_resolved": "57%"}, "Tauc gap": {"bar": "missed, with an error in a change of 23%, against a bar of 9% and 39% for predicting no change", "least_change_taken_as_resolved": "26%"}, "mean bond length": {"bar": "missed, with an error in a change of 2.7% among films, against a bar of 2% and 22% for predicting no change", "least_change_taken_as_resolved": "4%"}, "mean coordination number": {"bar": "missed, with an error in a change of 13% (15% among films), against a bar of 10% and 69% for predicting no change", "least_change_taken_as_resolved": "17%"}}}, "atoms_in_the_cell": {"Ga": 2, "Hf": 8, "Nb": 4, "O": 65, "Si": 18}, "density_g_per_cm3": 4.213, "youngs_modulus_gpa": 82.694, "mean_coordination": 4.656, "mean_bond_length_angstrom": 1.837, "formation_energy_ev_per_atom": -3.034, "static_dielectric_constant": 7.461, "refractive_index": 1.712, "tauc_gap_ev": 4.192, "bulk_modulus_gpa": 58.307, "shear_modulus_gpa": 32.721, "electronic_dielectric_constant": 2.862, "hse06_gap_between_levels_at_gamma_ev": 4.596, "failures": [], "structure_from_the_learned_potential": {"cubic_cell_side_angstrom": 11.142, "positions_angstrom": {"Ga": [[8.317, 3.276, 9.154], [8.682, 4.941, 3.955]], "Hf": [[1.511, 1.203, 6.149], [2.464, 2.987, 3.258], [9.18, 7.222, 9.596], [7.53, 9.257, 7.08], [4.568, 1.906, 6.336], [3.828, 5.892, 8.103], [8.994, 11.018, 10.508], [7.671, 2.848, 5.577]], "Nb": [[9.382, 0.758, 7.625], [0.123, 4.873, 8.744], [1.372, 10.418, 9.202], [0.971, 0.779, 1.194]], "O": [[10.839, 1.589, 6.842], [5.36, 5.178, 3.979], [0.699, 2.277, 2.163], [1.025, 2.958, 4.825], [7.496, 10.222, 0.891], [0.342, 4.439, 6.888], [11.011, 6.377, 10.21], [8.398, 7.736, 6.157], [1.231, 10.454, 2.376], [4.994, 3.386, 2.036], [4.291, 4.235, 8.886], [10.354, 7.394, 7.839], [6.075, 8.481, 10.893], [9.197, 8.969, 10.351], [0.065, 5.432, 4.514], [2.155, 6.847, 5.454], [5.347, 1.93, 8.198], [7.333, 7.691, 8.658], [3.722, 7.278, 2.222], [4.255, 11.006, 6.55], [7.965, 7.729, 1.602], [9.578, 3.647, 5.001], [4.401, 8.136, 4.574], [1.453, 10.724, 7.355], [4.728, 7.066, 9.3], [8.281, 2.526, 7.412], [5.636, 0.882, 1.595], [6.84, 9.963, 5.371], [6.664, 5.4, 1.712], [3.436, 8.49, 7.016], [6.702, 3.637, 9.775], [4.617, 2.352, 10.736], [5.856, 8.816, 2.396], [10.607, 10.902, 9.0], [7.352, 3.552, 3.455], [1.217, 7.179, 2.989], [2.074, 9.332, 4.799], [1.27, 8.638, 9.954], [5.588, 9.306, 8.2], [2.028, 6.624, 0.476], [9.578, 9.788, 6.764], [5.861, 3.632, 6.184], [3.67, 9.949, 2.858], [10.488, 0.162, 0.654], [2.753, 2.238, 7.104], [10.892, 7.923, 5.194], [9.253, 1.682, 9.411], [3.792, 2.789, 4.639], [3.332, 10.19, 9.038], [7.95, 10.755, 8.462], [2.212, 0.701, 4.293], [3.111, 1.71, 1.704], [4.989, 6.054, 6.482], [7.543, 5.206, 5.445], [8.561, 0.861, 5.587], [8.394, 5.982, 10.949], [1.695, 0.562, 10.53], [9.201, 5.644, 2.431], [6.243, 1.396, 5.061], [7.667, 0.268, 3.164], [9.382, 4.756, 8.838], [1.937, 6.198, 8.918], [8.08, 1.371, 0.586], [2.456, 4.876, 2.538], [0.697, 3.527, 9.614]], "Si": [[9.927, 8.17, 6.474], [2.35, 6.413, 2.059], [3.058, 8.214, 5.466], [2.306, 10.403, 3.589], [7.308, 0.199, 4.733], [11.132, 4.053, 5.369], [8.082, 6.128, 1.356], [4.605, 2.05, 1.161], [5.269, 2.998, 9.386], [4.413, 8.513, 2.988], [5.882, 5.138, 5.518], [0.783, 6.879, 4.521], [5.921, 8.116, 9.349], [4.092, 9.886, 7.672], [6.067, 4.335, 2.766], [7.214, 0.551, 1.628], [1.348, 7.053, 10.237], [6.846, 8.756, 1.145]]}}, "structure_relaxed_by_dft": {"cubic_cell_side_angstrom": 11.115, "positions_angstrom": {"Ga": [[8.292, 3.29, 9.149], [8.667, 4.918, 3.934]], "Hf": [[1.503, 1.186, 6.125], [2.455, 2.968, 3.252], [9.158, 7.184, 9.557], [7.502, 9.224, 7.069], [4.559, 1.91, 6.329], [3.788, 5.899, 8.055], [8.965, 10.995, 10.48], [7.647, 2.849, 5.564]], "Nb": [[9.35, 0.769, 7.606], [0.131, 4.846, 8.738], [1.361, 10.403, 9.191], [0.961, 0.78, 1.196]], "O": [[10.802, 1.58, 6.81], [5.336, 5.173, 3.97], [0.681, 2.278, 2.168], [1.029, 2.945, 4.816], [7.494, 10.202, 0.892], [0.357, 4.422, 6.877], [10.974, 6.363, 10.214], [8.389, 7.723, 6.13], [1.247, 10.412, 2.359], [4.97, 3.374, 2.026], [4.264, 4.23, 8.808], [10.342, 7.388, 7.822], [6.067, 8.463, 10.87], [9.148, 8.941, 10.304], [0.064, 5.422, 4.503], [2.166, 6.815, 5.454], [5.348, 1.92, 8.181], [7.309, 7.656, 8.625], [3.745, 7.247, 2.225], [4.228, 10.977, 6.531], [7.983, 7.701, 1.578], [9.557, 3.624, 4.998], [4.418, 8.112, 4.582], [1.453, 10.686, 7.338], [4.711, 7.029, 9.279], [8.248, 2.534, 7.401], [5.607, 0.872, 1.564], [6.798, 9.935, 5.365], [6.645, 5.398, 1.712], [3.425, 8.458, 7.025], [6.665, 3.661, 9.755], [4.569, 2.37, 10.696], [5.882, 8.781, 2.406], [10.575, 10.881, 8.988], [7.324, 3.534, 3.446], [1.239, 7.17, 2.987], [2.093, 9.312, 4.791], [1.264, 8.625, 9.946], [5.57, 9.286, 8.193], [2.04, 6.601, 0.478], [9.557, 9.776, 6.755], [5.843, 3.638, 6.173], [3.694, 9.922, 2.855], [10.453, 0.152, 0.656], [2.737, 2.22, 7.094], [10.888, 7.92, 5.184], [9.235, 1.689, 9.392], [3.778, 2.808, 4.643], [3.326, 10.187, 9.042], [7.925, 10.727, 8.438], [2.23, 0.706, 4.27], [3.09, 1.683, 1.699], [4.992, 6.074, 6.47], [7.533, 5.202, 5.423], [8.527, 0.865, 5.567], [8.364, 5.934, 10.901], [1.681, 0.584, 10.509], [9.202, 5.593, 2.397], [6.208, 1.393, 5.058], [7.629, 0.282, 3.154], [9.357, 4.772, 8.799], [1.918, 6.181, 8.907], [8.051, 1.388, 0.575], [2.454, 4.857, 2.538], [0.672, 3.48, 9.603]], "Si": [[9.915, 8.166, 6.459], [2.365, 6.395, 2.058], [3.066, 8.19, 5.465], [2.321, 10.376, 3.569], [7.27, 0.195, 4.724], [11.109, 4.04, 5.362], [8.076, 6.095, 1.338], [4.574, 2.043, 1.143], [5.242, 3.01, 9.353], [4.435, 8.484, 2.993], [5.872, 5.145, 5.506], [0.793, 6.865, 4.513], [5.904, 8.083, 9.328], [4.074, 9.869, 7.67], [6.039, 4.327, 2.758], [7.187, 0.559, 1.616], [1.338, 7.04, 10.225], [6.856, 8.729, 1.141]]}}, "run_times": ["melt and quench on the learned potential PET-MAD-S 1.6 (with VASP's single points, to correct its pressure), 6 runs (97 to 103 atoms): 6,272 to 8,797 s each on 4 vCPUs (AMD EPYC).", "r²SCAN+rVV10 relaxation in VASP, 6 runs (97 to 103 atoms): 492 to 1,866 s each on 16 vCPUs (AMD EPYC).", "r²SCAN response to a field in VASP, 4 runs (97 to 103 atoms): 1,093 to 3,290 s each on 16 vCPUs (AMD EPYC, Intel Xeon).", "r²SCAN+rVV10 force constants in VASP, 4 runs (97 to 103 atoms): 1,293 to 1,728 s each on 16 vCPUs (AMD EPYC).", "r²SCAN+rVV10 elastic constants in VASP, 6 runs (97 to 103 atoms): 1,619 to 4,148 s each on 16 vCPUs (AMD EPYC).", "HSE06 levels in VASP, 4 runs (97 to 103 atoms): 174 to 272 s each on 16 vCPUs (AMD EPYC, Intel Xeon).", "r²SCAN optical spectrum in VASP, 4 runs (97 to 103 atoms): 524 to 969 s each on 16 vCPUs (AMD EPYC).", "r²SCAN response to a field in VASP (again, by damped steps, as the Born charges had missed their sum rule), 2 runs (97 to 99 atoms): 1,664 to 2,265 s each on 16 vCPUs (AMD EPYC, Intel Xeon)."]}